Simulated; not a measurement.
{"formula": "Na3LiMo2O8·6H2O", "space_group": "R3c", "property": "band gap", "method": {"name": "HSE06, without phonons or spin–orbit coupling, but for the values that name the coupling", "program": "dft"}, "notes": ["HSE06's band edges were sought on its k-mesh, at points where the ground state's bands lie at or near their edges, and where its own levels pointed to a narrower gap. So a place that symmetry doesn't fix is usually taken from those bands, and is only rough.", "Coordinates of k are in the reciprocal axes of the conventional cell."], "structure": {"cell": {"a": 8.668, "c": 30.86}, "sites": [["Na", "18b", 0.0369, 0.2599, 0], ["Li", "6a", 0, 0, 0.2642], ["Mo", "6a", 0, 0, 0.1467], ["Mo", "6a", 0, 0, 0.3988], ["O", "6a", 0, 0, 0.2029], ["O", "6a", 0, 0, 0.4559], ["O", "18b", 0.068, 0.2186, 0.3802], ["O", "18b", 0.1147, 0.414, 0.2055], ["O", "18b", 0.148, 0.4349, 0.4508], ["O", "18b", 0.1595, 0.4592, 0.2936], ["H", "18b", -0.0271, 0.4171, 0.0912], ["H", "18b", -0.0101, 0.3409, 0.5371], ["H", "18b", 0.0489, 0.4551, 0.4574], ["H", "18b", 0.1342, 0.4326, 0.2369]], "relaxed_in": "r²SCAN", "starting_structure": "a measured one from the Crystallography Open Database"}, "values": {"band_gap_eV": 6.26, "gap_type": "direct", "valence_top_at": "near k = (0.25, 0.25, 0)", "conduction_bottom_at": "near k = (0.25, 0.25, 0)", "least_direct_gap_eV": 6.26, "band_gap_with_spin_orbit_eV": 6.25}, "ground_state": {"method": "r²SCAN", "program": "dft", "energy_above_hull_meV_per_atom": 1, "band_gap_eV": 5.13, "magnetic_order": "none"}, "notes_on_the_results": {"notes": ["The conduction bands are as low at the zone-boundary point k = (0, 0.5, 1), to within 0.01 eV.", "The gap with spin–orbit coupling is HSE06's, less the 0.01 eV that the coupling takes from the gap in r²SCAN on this structure."], "on_the_method": {"known_error": "In our tests on 35 oxides of early transition metals to which it gave over 4 eV, HSE06's gap was always wider than the measured one, mostly an edge of absorption, by 1.0 eV on average."}}, "run_times": {"this_property": ["HSE06 single point with band energies (64 atoms, 16 k-points, bands at 3 k-points): 1.9 min on 16 vCPUs (AMD EPYC).", "r²SCAN+SOC single point with band energies (64 atoms, 16 k-points, with a search for the band edges over many further k-points): 1.9 min on 16 vCPUs (AMD EPYC).", "Together these used 61 vCPU-minutes.", "Of these, the runs added for a study of the band edges with spin–orbit coupling (methods run: r²SCAN+SOC) used 31 vCPU-minutes.", "A calculation may also rest on runs that weren't added for it."]}}